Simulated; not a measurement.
{"formula": "Bi2O3", "space_group": "P2_1/c", "property": "Seebeck coefficient against doping and temperature", "of": {"carriers": "holes"}, "method": {"name": "Boltzmann equation at a constant relaxation time, on r²SCAN's bands with spin–orbit coupling", "program": "The DFT code and BoltzTraP2 26.3.1", "known_error": "In our only tests with gaps over 1 eV in r²SCAN, on three oxides and TiCoSb, whose gaps reach 2.2 eV, it fell short of all 14 measured coefficients, typically by a third. Our checks add no k-points between the lines that a note describes, so a value can occasionally be off by several times what they show, above all where many bands cross near an edge, as in a supercell."}, "notes": ["Each mass is that of one parabolic band with as many holes and the same conductivity or Seebeck coefficient.", "The values without an axis are for grains of all orientations side by side. In so low a symmetry the axes are the conductivity's principal ones, which are found anew at each doping and temperature.", "While one sign of carrier conducts, the coefficient depends on how the relaxation time changes with energy, and not on its length. The second set of values has scattering in proportion to the density of states, which in doped crystals missed measurements by more, nearly always falling short, and sometimes had the wrong sign.", "Doping only moves the Fermi level in the static crystal's bands, which is crude at 10²¹ per cm³. Phonon drag and polarons are left out, and whether the crystal can be so doped or so heated isn't calculated.", "The remaining notes are on the crystal's structure and ground state.", "With spin–orbit coupling a gap in r²SCAN is usually too narrow, so it needn't be nearer the real one than the gap without."], "caution": "Some of these results are doubtful; see the notes after them.", "structure": {"cell": {"a": 5.869, "b": 8.224, "c": 7.514, "beta": 112.92}, "sites": [["Bi", "4e", 0.0239, 0.1822, 0.3624], ["Bi", "4e", 0.4588, 0.5418, 0.723], ["O", "4e", 0.2321, 0.5287, 0.991], ["O", "4e", 0.265, 0.5478, 0.373], ["O", "4e", 0.2771, 0.1964, 0.2086]], "relaxed_in": "r²SCAN", "starting_structure": "a measured one from the Crystallography Open Database"}, "values": {"net_doping_per_cm3": [1e+18, 1e+19, 1e+20, 1e+21], "seebeck_coefficient_microvolt_per_K": {"300 K": [584, 387, 198, 73], "600 K": [695, 497, 304, 141], "900 K": [763, 565, 368, 186]}, "seebeck_coefficient_with_scattering_by_density_of_states_microvolt_per_K": {"300 K": [531, 334, 143, 0], "600 K": [618, 420, 224, 51], "900 K": [680, 482, 285, 102]}, "seebeck_coefficient_by_axis_microvolt_per_K": {"best conducting": {"300 K": [587, 390, 202, 78], "600 K": [702, 505, 311, 147], "900 K": [767, 569, 372, 188]}, "second": {"300 K": [580, 382, 191, 67], "600 K": [688, 490, 296, 138], "900 K": [762, 564, 368, 189]}, "third": {"300 K": [583, 385, 197, 68], "600 K": [687, 489, 295, 128], "900 K": [753, 555, 358, 176]}}, "conductivity_over_relaxation_time_1e18_per_ohm_m_s": {"300 K": [0.02, 0.2, 1.9, 13], "600 K": [0.014, 0.14, 1.4, 11], "900 K": [0.01, 0.1, 1.0, 8.6]}, "conductivity_over_relaxation_time_by_axis_1e18_per_ohm_m_s": {"best conducting": {"300 K": [0.03, 0.3, 2.9, 21], "600 K": [0.022, 0.22, 2.2, 17], "900 K": [0.016, 0.16, 1.6, 14]}, "second": {"300 K": [0.017, 0.17, 1.6, 10], "600 K": [0.012, 0.12, 1.1, 8.3], "900 K": [0.0082, 0.082, 0.8, 6.7]}, "third": {"300 K": [0.013, 0.13, 1.3, 8.6], "600 K": [0.0093, 0.092, 0.89, 6.6], "900 K": [0.0063, 0.063, 0.62, 5.1]}}, "fermi_level_below_the_valence_band_top_eV": {"300 K": [-0.11, -0.05, 0.02, 0.13], "600 K": [-0.29, -0.17, -0.05, 0.1], "900 K": [-0.51, -0.33, -0.15, 0.05]}, "conductivity_mass_in_electron_masses": {"300 K": [1.4, 1.4, 1.5, 2.1], "600 K": [2.0, 2.0, 2.0, 2.6], "900 K": [2.7, 2.7, 2.8, 3.3]}, "seebeck_mass_in_electron_masses": {"300 K": [2.0, 2.0, 2.0, 2.5], "600 K": [2.4, 2.4, 2.4, 2.8], "900 K": [2.7, 2.7, 2.7, 2.8]}, "highest_power_factor_over_relaxation_time_1e10_W_per_m_K2_s": {"300 K": 8.1, "600 K": 21, "900 K": 30}, "doping_at_that_power_factor_per_cm3": {"300 K": 2e+20, "600 K": 9e+20, "900 K": 1e+21}, "seebeck_coefficient_at_that_power_factor_microvolt_per_K": {"300 K": 144, "600 K": 145, "900 K": 186}, "gap_of_these_bands_eV": 2.48}, "ground_state": {"method": "r²SCAN", "program": "dft", "energy_above_hull_meV_per_atom": 0, "magnetic_order": "none"}, "notes_on_the_results": {"notes": ["The bands have a gap of 2.48 eV, against a gap of 2.76 eV without spin–orbit coupling.", "Within 0.3 eV of their top, the valence bands have maxima at a point near k = (0.15, 0, −0.52) (2 valleys), at a point near k = (0.07, 0, 0.43) (2 valleys, 0.23 eV lower) and at the zone-boundary point k = (0, 0.5, 0.5) (one valley, 0.26 eV lower). Here k is in the reciprocal axes of the conventional cell. Valleys with a barrier of under 15 meV between them count as one. Where two bands cross, the interpolation can make the crossing look like a valley.", "The sums count the calculated bands' states within 1.2 eV of the band edges, with BoltzTraP2's limit on the Fermi function's argument (fd._FD_XMAX) set to 60. For the second set, our script finds the mean squared velocity at each energy in bins of 0.005 meV, on up to eight randomly shifted k-meshes.", "BoltzTraP2 interpolated the bands from 757 k-points that symmetry leaves distinct, and misses further points near the edges by about 2 meV. The crystal's lattice planes lie up to 8.2 Å apart, so each k-point near a band edge was put on a line of 16 across the zone, at right angles to those planes. As a check, the sums were repeated with lines of half as many, and with a Fourier series that is smoother from one line to the next, each time with other random shifts. That changes the given tables of Seebeck coefficients and conductivities by 2% or less, with a coefficient's size taken as at least 86 μV/K and at most 500.", "The highest power factor is sought among the dopings of 10¹⁷ to 10²¹ per cm³ that give the coefficient the carriers' own sign, and leave the Fermi level within 0.5 eV of the gap. At 900 K it is still rising at one of those limits.", "The remaining notes are on the crystal's structure and ground state.", "Without spin–orbit coupling, a wide gap in r²SCAN of an oxide of Bi is typically within about 10% of the measured edge of absorption."]}, "run_times": {"this_property": ["r²SCAN+SOC single point with band energies, 7 runs (20 atoms, 36 k-points): from 42 s (bands at 40 k-points) to 2.9 min (bands at 153 k-points) on 16 vCPUs, summing to 11 min.", "BoltzTraP2, band interpolation and Boltzmann transport, 3 runs (20 atoms, 13 bands): from 15 s (509 irreducible k-points) to 19 s (757 irreducible k-points) on 4 vCPUs (AMD EPYC), summing to 49 s.", "BoltzTraP2, band interpolation and search for valleys (20 atoms, 13 bands, 305 irreducible k-points): 5 s on 4 vCPUs (AMD EPYC).", "Together these used 3.0 vCPU-hours."]}}